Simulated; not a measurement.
{"formula": "Ca3MgRh", "space_group": "C2/m", "property": "orbital make-up of the electronic states", "method": {"name": "r²SCAN, with Löwdin's projections of the states", "program": "our DFT code", "known_error": "In our tests on 61 crystals, our DFT code and VASP agreed within 0.05 eV on a centre and 1 point on a share nine times in ten, but another choice of orbitals often changes a share by 10 to 60% of itself, and typically moves a centre by 0.1 eV, or by 0.3 for an early metal's d and 0.7 for a metal's p."}, "notes": ["Our DFT code projects the states on free atoms' orbitals, made orthogonal by Löwdin's method, and our own script averages over energy, so counts and shares are approximate.", "A shell's centre is the mean energy of the middle 80% of its filled states, over all its element's atoms, and its marks are the means around their 10% and 90% points. Its count includes its share of the bonds, so a formally empty shell has one too.", "Energies are from the Fermi level, and states are counted down to −12 eV. A shell may have gaps between its marks, so its centre is a mean and needn't be a level. Weight in a distant band can pull a mark far out, and the centre too.", "Densities of states are of both spins, and are converged to about 5%, except beside narrow peaks and in dips. Those at the Fermi level are averaged over about 0.1 eV, so beside a steep edge they take in its tail.", "The empty d shell of Ca is projected on for the shares, and not for the counts.", "The d shell of Ca is wide enough to take in part of the neighbours' states, so its weight at the Fermi level can be too high."], "caution": "Some of these results are doubtful; see the notes after them.", "structure": {"cell": {"a": 12.653, "b": 5.188, "c": 8.836, "beta": 95.22}, "sites": [["Ca", "4i", 0.1121, 0, 0.3627], ["Ca", "4i", 0.1517, 0, 0.9132], ["Ca", "4i", 0.366, 0, 0.3664], ["Mg", "4i", 0.4211, 0, 0.8624], ["Rh", "4i", 0.2635, 0, 0.6452]], "relaxed_in": "r²SCAN", "starting_structure": "a calculated one from the Alexandria database"}, "values": {"filled_shells": {"Rh 4d": {"electrons_per_atom": 9.1, "centre_eV": -1.9, "lower_mark_eV": -2.4, "upper_mark_eV": -1.3}}, "states_at_the_fermi_level_per_eV_per_atom": 0.56, "mean_states_per_eV_per_atom_in_ranges_from_the_fermi_level": {"−1.5 to 0 eV": 0.58, "−0.3 to 0 eV": 0.59, "0 to 0.3 eV": 0.66, "0 to 1.5 eV": 0.76}, "shares_at_the_fermi_level_percent": {"Ca 3d": 46, "Rh 4d": 8, "the rest": 45}, "states_at_the_fermi_level_per_eV_per_atom_of_its_element": {"Ca 3d": 0.43, "Rh 4d": 0.23}}, "ground_state": {"method": "r²SCAN", "program": "our DFT code", "energy_above_hull_meV_per_atom": 77, "magnetic_order": "none"}, "notes_on_the_results": {"notes": ["Within 1.5 eV of the Fermi level the density of states, per eV and atom and averaged over about 0.1 eV, is highest (1.32) at the lower end of that range. Within 1.5 eV of the Fermi level it is lowest (0.46) at −0.50 eV.", "The rest of the states lies in shells that aren't named, such as most elements' outer s, or in no orbital, as between the atoms. At the Fermi level it is so large that the named shells are a poor description. Most metals' empty p shells aren't projected on, so their neighbours' counts and shares take in part of that weight."]}, "run_times": {"this_property": ["Our DFT code, r²SCAN single point with density of states, 2 runs (10 atoms, 256 k-points, 1,568-point k-mesh for the density of states): 45 to 71 s each on 16 vCPUs (AMD EPYC).", "Of these, the runs added for the analysis of the shells (methods run: r²SCAN) used 19 vCPU-minutes.", "Of these, the runs added for the analysis of the Fermi level (methods run: r²SCAN) used 12 vCPU-minutes.", "A calculation may also rest on runs that weren't added for it."]}}